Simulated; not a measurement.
{"formula": "MgCoSn3", "space_group": "C2/m", "property": "relaxed structure and formation energy", "method": {"name": "r²SCAN", "program": "dft", "known_error": "On alloys and other crystals with few anions or none in our tests, it missed measured formation enthalpies by 0.05 eV per atom and volumes by 1.5% on average. Its competing phases and elements may have used any of our builds. Put on one zero, their energies agreed within 0.13 meV per atom in nine of ten, but about one magnetic run in fifty ended in another state."}, "notes": ["A learned potential took the relaxation's first steps, and DFT finished it. No distortion of lower symmetry was looked for, except any that an order of spins or orbitals brings, so the crystal may be unstable against one.", "The values with spin–orbit coupling rest on a further run, with no atom moved. All the others leave it out.", "The hull is built from a list of measured and predicted phases of these elements, in the same method. Most of those were relaxed by a learned potential and then loosely by DFT, which in a few left the potential's cell as it was.", "In our tests the cohesive energies of 22 transition metals missed by 0.4 eV per atom on average, and a compound carries its elements' errors in proportion.", "The states at the Fermi level are averaged over about 0.1 eV.", "A label such as Sn1 counts that element's sites, in the structure's order.", "The formation energy is relative to hcp Mg, ferromagnetic fcc Co (lower in r²SCAN than its usual form) and grey Sn.", "Our list of phases has no other structure of this formula, so none was compared.", "r²SCAN puts the magnetic metals Cr, Fe and Co too low in energy beside many of their compounds, so one that has been made can seem unstable, most of all where that element is among its competing phases. In our tests, the formation energies of CoSb, Co₂P, Zr₂Co, HfCo₂, FeGe, FeSi and Cr₃Si lay about 0.1 to 0.2 eV per atom above measured ones, but those of Pt's alloys with Cr or Fe (CrPt₃, FePt, FePt₃ and Fe₃Pt) lay about as far below. r²SCAN puts grey tin, the reference for Sn, about 0.1 eV per atom too far below white tin, the metal (against the real difference in Mehl et al., arXiv:2010.07168). So a metal's formation energy can be about 0.1 eV too high for each Sn atom, as our fit to measured intermetallics also finds, with a wide scatter. That changes its energy above the hull only where elemental Sn is a competing phase."], "values": {"formation_energy_eV_per_atom": 0.084, "energy_above_hull_meV_per_atom": 162, "cohesive_energy_eV_per_atom": 3.16, "band_gap_eV": 0.0, "states_at_fermi_level_per_eV_per_atom": 0.36, "unenhanced_sommerfeld_coefficient_mJ_per_K2_per_mol_of_atoms": 0.85, "density_g_per_cm3": 6.72, "volume_Å3_per_atom": 21.73, "magnetic_order": "none", "formation_energy_with_spin_orbit_eV_per_atom": 0.085, "band_gap_with_spin_orbit_eV": 0.0, "states_at_fermi_level_with_spin_orbit_per_eV_per_atom": 0.36, "dimensions_of_bonding": 3, "is_polar": false, "nearest_neighbours_Å": {"Co–Sn": 2.49, "Mg–Co": 2.6}, "neighbours": {"Mg": "2 Co at 2.60 and 2.67 Å, 1 Mg at 2.83 Å and 5 Sn (1 at 2.86, 2 at 3.04 and 2 at 3.21 Å) [2 more Sn at 3.43 Å]", "Co": "6 Sn at 2.49 to 2.82 Å and 2 Mg at 2.60 and 2.67 Å", "Sn1": "2 Co at 2.49 and 2.82 Å, 1 Mg at 2.86 Å and 5 Sn (2 at 3.08, 1 at 3.11 and 2 at 3.29 Å)", "Sn2": "2 Co at 2.60 and 2.71 Å, 5 Sn at 2.93 to 3.39 Å and 2 Mg at 3.04 and 3.21 Å [1 more Mg at 3.43 Å]"}, "lowest_mixture_of_other_formulas": [{"formula": "Sn", "share_of_atoms": 0.5}, {"formula": "Mg2Sn", "space_group": "Fm-3m", "share_of_atoms": 0.3, "formation_energy_eV_per_atom": -0.26, "structure_is_from": "the Materials Project"}, {"formula": "Co", "share_of_atoms": 0.2}], "energy_above_that_mixture_meV_per_atom": 162}, "structure": {"cell": {"a": 9.769, "b": 8.355, "c": 6.635, "beta": 126.62}, "sites": [["Mg", "4i", 0.056, 0, 0.252], ["Co", "4i", 0.2673, 0, 0.1215], ["Sn", "4i", 0.4162, 0, 0.6387], ["Sn", "8j", 0.2071, 0.2006, 0.7564]], "relaxed_in": "r²SCAN", "before_relaxation": {"source": "a calculated one from the Alexandria database", "space_group": "C2/m", "cell": {"a": 9.91, "b": 8.412, "c": 6.672, "beta": 126.91}, "sites": [["Mg", "4i", 0.0567, 0, 0.2533], ["Co", "4i", 0.2646, 0, 0.1191], ["Sn", "4i", 0.4197, 0, 0.6442], ["Sn", "8j", 0.2077, 0.2011, 0.7539]]}}, "notes_on_the_results": {"notes": ["No lower state came from starting with parallel or opposed spins."]}, "run_times": {"relaxation_and_ground_state": ["The learned potential PET-OMat, first guess at the structure, which DFT may not use (10 atoms): 9 s on 4 vCPUs (AMD EPYC).", "r²SCAN single point, 4 runs (10 atoms): from 16 s (150 k-points, light settings) to 25 s (48 k-points, spin-polarised) on 4 vCPUs (Intel Xeon), summing to 86 s.", "r²SCAN single point, 9 runs: from 7 s (10 atoms, 150 k-points, spin-polarised, light settings) to 53 s (20 atoms, 75 k-points, spin-polarised, light settings) on 16 vCPUs, summing to 3.2 min.", "r²SCAN relaxation (10 atoms, 180 k-points, 6 steps): 18 s on 16 vCPUs (Intel Xeon).", "r²SCAN single point with band energies (10 atoms, 6×6×6 k-mesh, bands at 282 k-points): 13 s on 16 vCPUs (AMD EPYC).", "r²SCAN single point with density of states (10 atoms, 105 k-points, 840-point k-mesh for the density of states): 9 s on 16 vCPUs (AMD EPYC).", "r²SCAN+SOC single point with density of states (10 atoms, 105 k-points, 840-point k-mesh for the density of states): 70 s on 16 vCPUs (Intel Xeon).", "Together these used 87 vCPU-minutes."]}}